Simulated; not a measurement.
{"formula": "BaYMg6", "space_group": "P-6m2", "property": "relaxed structure and formation energy", "method": {"name": "r²SCAN", "program": "dft", "known_error": "On alloys and other crystals with few anions or none in our tests, it missed measured formation enthalpies by 0.05 eV per atom and volumes by 1.5% on average. Its competing phases and elements may have used any of our builds. Put on one zero, their energies agreed within 0.13 meV per atom in nine of ten, but about one magnetic run in fifty ended in another state."}, "notes": ["A learned potential took the relaxation's first steps, and DFT finished it. No distortion of lower symmetry was looked for, except any that an order of spins or orbitals brings, so the crystal may be unstable against one.", "The hull is built from a list of measured and predicted phases of these elements, in the same method. Most of those were relaxed by a learned potential and then loosely by DFT, which in a few left the potential's cell as it was.", "In our tests the cohesive energies of 22 transition metals missed by 0.4 eV per atom on average, and a compound carries its elements' errors in proportion.", "The states at the Fermi level are averaged over about 0.1 eV.", "A label such as Mg1 counts that element's sites, in the structure's order.", "The formation energy is relative to bcc Ba, hcp Y (ferromagnetic in r²SCAN, unlike the real metal; the moments lower that metal by about 40 meV per Y atom) and hcp Mg."], "structure": {"cell": {"a": 7.019, "c": 5.305}, "sites": [["Ba", "1a", 0, 0, 0], ["Y", "1d", "1/3", "2/3", 0.5], ["Mg", "3j", 0.5032, 0.4968, 0], ["Mg", "3k", 0.8177, 0.1823, 0.5]], "relaxed_in": "r²SCAN", "before_relaxation": {"source": "a calculated one from the Alexandria database", "space_group": "P-6m2", "cell": {"a": 7.007, "c": 5.323}, "sites": [["Ba", "1a", 0, 0, 0], ["Y", "1d", "1/3", "2/3", 0.5], ["Mg", "3j", 0.5008, 0.4992, 0], ["Mg", "3k", 0.8187, 0.1813, 0.5]]}}, "values": {"formation_energy_eV_per_atom": 0.015, "energy_above_hull_meV_per_atom": 108, "cohesive_energy_eV_per_atom": 2.04, "band_gap_eV": 0.0, "states_at_fermi_level_per_eV_per_atom": 0.85, "unenhanced_sommerfeld_coefficient_mJ_per_K2_per_mol_of_atoms": 1.99, "density_g_per_cm3": 2.73, "volume_Å3_per_atom": 28.29, "magnetic_order": "none", "dimensions_of_bonding": 3, "is_polar": false, "nearest_neighbours_Å": {"Mg–Mg": 3.18, "Y–Mg": 3.36, "Ba–Mg": 3.46}, "neighbours": {"Ba": "12 Mg (6 at 3.46 and 6 at 3.51 Å) [anticuboctahedron]", "Y": "12 Mg (6 at 3.36 and 6 at 3.51 Å) [anticuboctahedron]", "Mg1": "8 Mg (4 at 3.27, 2 at 3.44 and 2 at 3.58 Å), 2 Y at 3.36 Å and 2 Ba at 3.51 Å [anticuboctahedron]", "Mg2": "6 Mg (2 at 3.18 and 4 at 3.27 Å), 2 Ba at 3.46 Å and 2 Y at 3.51 Å"}, "lowest_mixture_of_other_formulas": [{"formula": "YMg3", "space_group": "Fm-3m", "share_of_atoms": 0.5, "formation_energy_eV_per_atom": -0.097, "structure_is_from": "the Materials Project"}, {"formula": "Ba6Mg23", "space_group": "Fm-3m", "share_of_atoms": 0.33, "formation_energy_eV_per_atom": -0.084, "structure_is_from": "the Materials Project"}, {"formula": "BaMg2", "space_group": "P6_3/mmc", "share_of_atoms": 0.171, "formation_energy_eV_per_atom": -0.097, "structure_is_from": "the Materials Project"}], "energy_above_that_mixture_meV_per_atom": 108}, "notes_on_the_results": {"notes": ["Another structure of this formula, one from the Materials Project in space group Amm2, is level with the crystal, and has nearly the same volume.", "No moments survive from a start with parallel spins."]}, "run_times": {"relaxation_and_ground_state": ["The learned potential PET-MAD, first guess at the structure, which DFT may not use (8 atoms): 12 s on 4 vCPUs (AMD EPYC).", "r²SCAN single point, 4 runs (8 atoms): from 10 s (175 k-points, light settings) to 35 s (80 k-points, spin-polarised) on 4 vCPUs (Intel Xeon), summing to 89 s.", "r²SCAN relaxation (8 atoms, 189 k-points, 5 steps): 28 s on 4 vCPUs (Intel Xeon).", "r²SCAN single point with band energies (8 atoms, 288 k-points, bands at 116 k-points): 8 s on 16 vCPUs (Intel Xeon).", "Together these used 11 vCPU-minutes."]}}